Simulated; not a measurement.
{"formula": "Ba2Mg3Sn4", "space_group": "C2/m", "property": "relaxed structure and formation energy", "method": {"name": "r²SCAN", "program": "dft", "known_error": "On alloys and other crystals with few anions or none in our tests, it missed measured formation enthalpies by 0.05 eV per atom and volumes by 1.5% on average. Its competing phases and elements may have used any of our builds. Put on one zero, their energies agreed within 0.13 meV per atom in nine of ten, but about one magnetic run in fifty ended in another state."}, "notes": ["A learned potential took the relaxation's first steps, and DFT finished it. No distortion of lower symmetry was looked for, except any that an order of spins or orbitals brings, so the crystal may be unstable against one.", "The values with spin–orbit coupling rest on a further run, with no atom moved. All the others leave it out.", "The hull is built from a list of measured and predicted phases of these elements, in the same method. Most of those were relaxed by a learned potential and then loosely by DFT, which in a few left the potential's cell as it was.", "The states at the Fermi level are averaged over about 0.1 eV.", "A label such as Ba1 counts that element's sites, in the structure's order.", "The formation energy is relative to bcc Ba, hcp Mg and grey Sn.", "Our list of phases has no other structure of this formula, so none was compared.", "r²SCAN puts grey tin, the reference for Sn, about 0.1 eV per atom too far below white tin, the metal (against the real difference in Mehl et al., arXiv:2010.07168). So a metal's formation energy can be about 0.1 eV too high for each Sn atom, as our fit to measured intermetallics also finds, with a wide scatter. That changes its energy above the hull only where elemental Sn is a competing phase."], "structure": {"cell": {"a": 13.336, "b": 4.894, "c": 16.937, "beta": 94.18}, "sites": [["Ba", "4i", 0.056, 0, 0.3691], ["Ba", "4i", 0.1517, 0, 0.0968], ["Mg", "4i", 0.1106, 0, 0.8457], ["Mg", "4i", 0.2206, 0, 0.5701], ["Mg", "4i", 0.3297, 0, 0.3024], ["Sn", "4i", 0.2769, 0, 0.744], ["Sn", "4i", 0.3918, 0, 0.4724], ["Sn", "4i", 0.4176, 0, 0.0513], ["Sn", "4i", 0.492, 0, 0.7855]], "relaxed_in": "r²SCAN", "before_relaxation": {"source": "a guess, made by putting other elements into another crystal's structure, and relaxing or resizing it with learned potentials", "space_group": "C2/m", "cell": {"a": 13.207, "b": 4.91, "c": 16.925, "beta": 94.67}, "sites": [["Ba", "4i", 0.056, 0, 0.3679], ["Ba", "4i", 0.1522, 0, 0.097], ["Mg", "4i", 0.1095, 0, 0.8467], ["Mg", "4i", 0.2208, 0, 0.5704], ["Mg", "4i", 0.3308, 0, 0.3021], ["Sn", "4i", 0.2754, 0, 0.7443], ["Sn", "4i", 0.3922, 0, 0.4715], ["Sn", "4i", 0.4174, 0, 0.0516], ["Sn", "4i", 0.4917, 0, 0.7866]]}}, "values": {"formation_energy_eV_per_atom": -0.583, "energy_above_hull_meV_per_atom": 15, "cohesive_energy_eV_per_atom": 3.05, "band_gap_eV": 0.0, "states_at_fermi_level_per_eV_per_atom": 0.3, "unenhanced_sommerfeld_coefficient_mJ_per_K2_per_mol_of_atoms": 0.72, "density_g_per_cm3": 4.95, "volume_Å3_per_atom": 30.63, "magnetic_order": "none", "formation_energy_with_spin_orbit_eV_per_atom": -0.585, "band_gap_with_spin_orbit_eV": 0.0, "states_at_fermi_level_with_spin_orbit_per_eV_per_atom": 0.3, "dimensions_of_bonding": 3, "is_polar": false, "nearest_neighbours_Å": {"Mg–Sn": 2.9, "Sn–Sn": 2.9, "Ba–Sn": 3.58}, "neighbours": {"Ba1": "8 Sn at 3.61 to 3.90 Å and 8 Mg at 3.90 to 4.12 Å", "Ba2": "9 Sn at 3.58 to 4.00 Å and 4 Mg (1 at 3.70 and 3 at 4.07 Å)", "Mg1": "5 Sn (1 at 2.91 and 4 at 3.05 Å), 2 Mg at 3.63 Å and 4 Ba (1 at 3.70, 2 at 4.07 and 1 at 4.12 Å)", "Mg2": "4 Sn (1 at 2.92, 2 at 2.93 and 1 at 2.99 Å), 4 Mg (2 at 3.36 and 2 at 3.54 Å) and 4 Ba (1 at 3.90, 1 at 3.91 and 2 at 3.93 Å)", "Mg3": "4 Sn (1 at 2.90, 2 at 2.91 and 1 at 2.94 Å), 4 Mg (2 at 3.36 and 2 at 3.63 Å) and 4 Ba (1 at 3.90, 2 at 3.98 and 1 at 4.07 Å)", "Sn1 and Sn2": "1 Sn at 2.90 to 2.97 Å, 4 Mg at 2.91 to 2.99 Å and 4 Ba at 3.66 to 3.90 Å", "Sn3": "2 Sn at 2.90 and 2.93 Å, 2 Mg at 3.05 Å and 5 Ba (2 at 3.58, 1 at 3.68 and 2 at 4.00 Å)", "Sn4": "3 Mg (1 at 2.90 and 2 at 3.05 Å), 2 Sn at 2.90 and 2.93 Å and 4 Ba (2 at 3.61 and 2 at 3.77 Å)"}, "lowest_mixture_of_other_formulas": [{"formula": "BaMg2Sn2", "space_group": "P4/nmm", "share_of_atoms": 0.833, "formation_energy_eV_per_atom": -0.578, "structure_is_from": "the Materials Project"}, {"formula": "BaSn2", "space_group": "P-3m1", "share_of_atoms": 0.167, "formation_energy_eV_per_atom": -0.696, "structure_is_from": "the Materials Project"}], "energy_above_that_mixture_meV_per_atom": 15}, "notes_on_the_results": {"notes": ["The relaxed crystal is itself among the listed phases, one built by analogy with a form of Ba₂Mg₃Si₄.", "No moments survive from a start with parallel spins."]}, "run_times": {"relaxation_and_ground_state": ["The learned potential PET-MAD, first guess at the structure, which DFT may not use (18 atoms): 10 s on 4 vCPUs (AMD EPYC).", "r²SCAN single point (18 atoms, 25 k-points, spin-polarised): 36 s on 4 vCPUs (AMD EPYC).", "r²SCAN single point, 3 runs (18 atoms): from 9 s (80 k-points, light settings) to 17 s (160 k-points) on 16 vCPUs (AMD EPYC), summing to 41 s.", "r²SCAN relaxation (18 atoms, 80 k-points, 6 steps): 25 s on 16 vCPUs (AMD EPYC).", "r²SCAN single point with band energies (18 atoms, 96 k-points, bands at 146 k-points): 45 s on 16 vCPUs (AMD EPYC).", "r²SCAN single point with density of states (18 atoms, 54 k-points, 432-point k-mesh for the density of states): 24 s on 16 vCPUs (AMD EPYC).", "r²SCAN+SOC single point with density of states (18 atoms, 54 k-points, 432-point k-mesh for the density of states): 85 s on 16 vCPUs (AMD EPYC).", "Together these used 62 vCPU-minutes."]}}